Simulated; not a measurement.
{"formula": "YPt2Ge3", "space_group": "C2/m", "property": "orbital make-up of the electronic states", "method": {"name": "r²SCAN, with Löwdin's projections of the states", "program": "our DFT code", "known_error": "In our tests on 61 crystals, our DFT code and VASP agreed within 0.05 eV on a centre and 1 point on a share nine times in ten, but another choice of orbitals often changes a share by 10 to 60% of itself, and typically moves a centre by 0.1 eV, or by 0.3 for an early metal's d and 0.7 for a metal's p."}, "notes": ["Our DFT code projects the states on free atoms' orbitals, made orthogonal by Löwdin's method, and our own script averages over energy, so counts and shares are approximate.", "A shell's centre is the mean energy of the middle 80% of its filled states, over all its element's atoms, and its marks are the means around their 10% and 90% points. Its count includes its share of the bonds, so a formally empty shell has one too.", "Energies are from the Fermi level, and states are counted down to −12 eV, or −17 for Y 4d, Ge 4s and Ge 4p. A shell may have gaps between its marks, so its centre is a mean and needn't be a level. Weight in a distant band can pull a mark far out, and the centre too.", "Densities of states are of both spins, and are converged to about 5%, except beside narrow peaks and in dips. Those at the Fermi level are averaged over about 0.1 eV, so beside a steep edge they take in its tail.", "The rest of the states lies in shells that aren't named, such as most elements' outer s, or in no orbital, as between the atoms. Most metals' empty p shells aren't projected on, so their neighbours' counts and shares take in part of that weight.", "The d shell of Y is wide enough to take in part of the neighbours' states, so its weight in the filled states and at the Fermi level can be too high.", "These states are calculated without spin–orbit coupling, which would split Pt 5d."], "structure": {"cell": {"a": 15.816, "b": 4.124, "c": 7.443, "beta": 115.43}, "sites": [["Y", "4i", 0.1245, 0, 0.1513], ["Pt", "4i", 0.2113, 0, 0.6936], ["Pt", "4i", 0.4899, 0, 0.1774], ["Ge", "4i", 0.0442, 0, 0.677], ["Ge", "4i", 0.3172, 0, 0.1088], ["Ge", "4i", 0.3393, 0, 0.5405]], "relaxed_in": "r²SCAN", "starting_structure": "a calculated one from the Alexandria database"}, "values": {"filled_shells": {"Y 4d": {"electrons_per_atom": 2.1, "centre_eV": -3.22, "lower_mark_eV": -8.4, "upper_mark_eV": -0.5}, "Pt 5d": {"electrons_per_atom": 8.9, "centre_eV": -4.0, "lower_mark_eV": -5.8, "upper_mark_eV": -2.0}, "Ge 4s": {"electrons_per_atom": 1.5, "centre_eV": -8.78, "lower_mark_eV": -11.6, "upper_mark_eV": -2.3}, "Ge 4p": {"electrons_per_atom": 2.7, "centre_eV": -3.89, "lower_mark_eV": -8.1, "upper_mark_eV": -0.8}}, "states_at_the_fermi_level_per_eV_per_atom": 0.26, "mean_states_per_eV_per_atom_in_ranges_from_the_fermi_level": {"−1.5 to 0 eV": 0.42, "−0.3 to 0 eV": 0.32, "0 to 0.3 eV": 0.27, "0 to 1.5 eV": 0.35}, "shares_at_the_fermi_level_percent": {"Ge 4p": 41, "Y 4d": 23, "Pt 5d": 17, "Ge 4s": 8, "the rest": 11}, "states_at_the_fermi_level_per_eV_per_atom_of_its_element": {"Y 4d": 0.36, "Pt 5d": 0.13, "Ge 4s": 0.039, "Ge 4p": 0.21}}, "ground_state": {"method": "r²SCAN", "program": "our DFT code", "energy_above_hull_meV_per_atom": 79, "magnetic_order": "none"}, "notes_on_the_results": {"notes": ["Within 1.5 eV of the Fermi level the density of states, per eV and atom and averaged over about 0.1 eV, is highest (0.54) at +1.35 eV. Within 1.5 eV of the Fermi level it is lowest (0.25) at +0.05 eV."]}, "run_times": {"this_property": ["Our DFT code, r²SCAN single point with density of states (12 atoms, 486 k-points, 2,890-point k-mesh for the density of states): 57 s on 16 vCPUs (AMD EPYC)."]}}